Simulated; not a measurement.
{"formula": "AuRhTeO6", "space_group": "P-31c", "property": "Mössbauer parameters", "of": {"nucleus": "197Au"}, "method": {"name": "r²SCAN", "program": "dft", "known_error": "Those of linear gold(I) were 11 to 38% too small, and those of square-planar gold(III) up to 1.9 mm/s off, most of all where the measured one is near zero. These runs use the DFT code's usual PAW data, as the ground state did."}, "notes": ["The hyperfine field rests on the calculated magnetic order, leaves out its orbital and dipolar parts, which can be as large, and isn't given as a value. It has hardly been tested at this nucleus, and may be several times off.", "Spin–orbit coupling is left out, which can move the gradients at and beside Au and Te. In our tests it moved some heavy elements' by next to nothing, and Bi's in Bi₂Se₃ by over half.", "The gradients are those of the magnetic state, whose order, uneven filling of the orbitals or slight distortion can give a site a gradient or an asymmetry that the structure's symmetry forbids.", "The line was fitted to shifts from −1.47 to +2.45 mm/s, so one outside that range may be further off.", "The remaining notes are on the crystal's structure and ground state.", "r²SCAN can choose the wrong magnetic order, or give one to a crystal that really has none."], "caution": "The crystal's structure or ground state is in some doubt; see the notes after the results.", "structure": {"cell": {"a": 5.184, "c": 9.21}, "sites": [["Au", "2b", 0, 0, 0], ["Rh", "2c", "1/3", "2/3", 0.25], ["Te", "2d", "2/3", "1/3", 0.25], ["O", "12i", 0.006, 0.3668, 0.633]], "relaxed_in": "r²SCAN", "starting_structure": "a calculated one from the Alexandria database"}, "values": {"sites": {"Au": {"isomer_shift_mm_per_s": null, "quadrupole_splitting_mm_per_s": 0.02, "Vzz_1e21_V_per_m2": 0.23, "asymmetry": 0, "Vzz_axis": "along c", "contact_hyperfine_field_T": null}}}, "ground_state": {"method": "r²SCAN", "program": "dft", "energy_above_hull_meV_per_atom": 105, "magnetic_order": "antiferromagnetic", "kind_of_order_is_decided_in_this_method": false}, "notes_on_the_results": {"notes": ["The parameters are for atoms at rest. Velocities are for the γ ray of 77.3 keV. The splitting has the sign of eQVzz, for the ground level's tabulated quadrupole moment Q of +547 mb (Stone, IAEA, INDC(NDS)-0833, 2021).", "At Au the isomer shift comes out as −4.80 mm/s.", "At Au the calculation gives a contact hyperfine field of size 108.5 T.", "By Löwdin's projections in the DFT code, Au's d orbitals hold 9.14 electrons, and dxy + dx²−y² − (dxz + dyz)/2 − dz² is −0.01, with z along the axis of Vzz. These counts move charge from anions to cations, so they compare only between sites with like neighbours, and to about 0.03 electron. A positive imbalance makes Vzz more positive, but uneven p orbitals, which aren't counted, often outweigh it.", "The isomer shift is against a source in Pt, from the density at the nucleus by a straight line that is fitted to the measured shifts of 12 sites. It misses those by nearly a fifth of their range, so the shift isn't given as a value.", "The remaining notes are on the crystal's structure and ground state.", "The magnetic order is undecided, since the states that were compared may fill their orbitals differently.", "Without a U, the gap in r²SCAN of a compound with moments on an open d shell can be several times too narrow."]}, "run_times": {"this_property": ["r²SCAN single point with electric field gradients (18 atoms, 196 k-points, spin-polarised): 2.2 min on 4 vCPUs (Intel Xeon).", "r²SCAN single point (18 atoms, 196 k-points, spin-polarised): 31 s on 16 vCPUs (Intel Xeon).", "Together these used 17 vCPU-minutes."]}}